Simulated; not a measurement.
{"formula": "CdSiAsP", "space_group": "I2_12_12_1", "property": "point defect", "of": {"defect": "As vacancy"}, "method": {"name": "DD-RSH-CAM supercell at one k-point, with the atoms held where r²SCAN left them after a search in PBEsol, and corrected for its size", "program": "VASP 6.6.1, with our DFT code for the band gap and the permittivities, and pydefect 0.10.1 for the correction", "known_error": "Seven anion vacancies' levels were 0.2 eV from measured ones on average."}, "notes": ["Charges from +3 to −3 were calculated, in a supercell of 48 atoms whose images lie 10.7 Å apart. There, at one mean-value k-point, away from Γ, VASP relaxed 20 defect structures with PBEsol, and then, with r²SCAN, the best at each charge that the defect held. A relaxation stops, often at its first step in the second functional, once it is predicted to gain under 4 meV more in the first or 8 meV in the second, and that gain is counted. One that runs out of steps may have up to 50 meV left. The size correction (after Kumagai and Oba) uses a static permittivity of 12.6 to 13.2 by axis.", "Only the nearest neighbours are listed, so longer bonds may be left out.", "The remaining notes are on the crystal's structure and ground state.", "The gap in r²SCAN is typically 20 to 30% too narrow, by our tests."], "caution": "Some of these results are doubtful; see the notes after them.", "values": {"host_band_gap_eV": 1.84, "stable_charges": [3, 1, 0, -1], "further_charges_may_be_stable": true, "transition_levels": [{"charges": "+3/+1", "above_valence_band_eV": 0.15, "below_conduction_band_eV": 1.69}, {"charges": "+1/0", "above_valence_band_eV": 0.59, "below_conduction_band_eV": 1.25}, {"charges": "0/-1", "above_valence_band_eV": 0.85, "below_conduction_band_eV": 0.99}]}, "structure": {"cell": {"a": 5.766, "b": 5.846, "c": 10.705}, "sites": [["Cd", "4c", 0, 0.25, 0.1173], ["Si", "4c", 0, 0.25, 0.6208], ["As", "4a", 0.2884, 0, 0.25], ["P", "4b", 0.25, 0.5485, 0]], "relaxed_in": "r²SCAN", "starting_structure": "a calculated one, made by putting other elements into a structure from the Materials Project or the Crystallography Open Database and relaxing it with the learned potential PET-OMat"}, "ground_state": {"method": "r²SCAN", "program": "our DFT code", "energy_above_hull_meV_per_atom": 6, "magnetic_order": "none"}, "notes_on_the_results": {"notes": ["VASP then ran DD-RSH-CAM on seven of the defect's structures and on the perfect cell, with the atoms held. Those are the states that were stable in r²SCAN or might become so, and the hybrid hasn't tested any other charge. The valence-band top is the perfect cell's highest level, moved by r²SCAN's step from its k-point to the true top, and the gap of 1.8 eV is DD-RSH-CAM's by our DFT code. DD-RSH-CAM's share of exact exchange falls from 100% at short range to 10% at long range, which is the inverse of the crystal's electronic permittivity, and is half way between at 0.4 Å.", "As the Fermi level rises through the gap, the defect's charge goes from +3 to +1, then 0, then −1. (+3/+1) lies 0.15 eV above the valence-band top and 1.69 eV below the conduction-band bottom. It takes more than one electron at once, but there the charge +2 lies 0.01 eV higher, so near that a negative U isn't shown. (+1/0) lies 0.59 eV above the valence-band top and 1.25 eV below the conduction-band bottom. (0/−1) lies 0.85 eV above the valence-band top and 0.99 eV below the conduction-band bottom.", "Counting from the valence-band top, the study from r²SCAN's energies, in HSE06's gap of 1.8 eV, has (+3/+1) at 0.06 eV; (+1/0) at 0.54 eV; (0/−1) at 0.86 eV. That puts (+3/+1) 1.78 eV, (+1/0) 1.31 eV and (0/−1) 0.99 eV below HSE06's conduction-band bottom.", "At a charge of +3, its 2 nearest Si (at first 2.35 Å away) move about 0.55 Å outwards, and its 2 nearest Cd (at first 2.63 Å away) move about 0.3 Å outwards. At a charge of +1, its 2 nearest Si (at first 2.35 Å away) move about 0.1 Å inwards, and its 2 nearest Cd (at first 2.63 Å away) move about 0.05 Å outwards. At a charge of 0, with one unpaired electron and 53% of the atoms' spin on two Si and two P, one Cd atom nearby moves 1.3 Å towards the site, and then has 2 P at 2.85 to 2.92 Å, 2 Si at 2.86 to 2.97 Å, 1 As at 3.22 Å and 1 Cd at 3.40 Å. At a charge of −1, its 2 nearest Si (at first 2.35 Å away) move about 0.15 Å inwards, and its 2 nearest Cd (at first 2.63 Å away) move about 0.75 Å inwards.", "That near the valence-band top, and at so high a charge, (+3/+1) may not lie in the gap at all, given the error of the correction for the cell's size."]}, "run_times": {"this_property": ["Our DFT code, r²SCAN DFPT permittivity and Born charges with their ground state (8 atoms, 128 k-points, further k-points of its own for the field's response): 25 s on 16 vCPUs (AMD EPYC).", "Our DFT code, RPA@r²SCAN dielectric matrix at one q-point with its ground state (8 atoms, 4 k-points, 753 empty bands, 150 eV screening cutoff): 13 s on 16 vCPUs (AMD EPYC).", "Our DFT code, DD-RSH-CAM single point (8 atoms, 75 k-points): 42 s on 16 vCPUs (AMD EPYC).", "Our DFT code, DD-RSH-CAM's screened stand-in single point with band energies (8 atoms, 75 k-points, bands at 5 k-points): 74 s on 16 vCPUs (AMD EPYC).", "Our DFT code, r²SCAN single point (8 atoms, 72 k-points): 8 s on 4 vCPUs (AMD EPYC).", "Our DFT code, HSE06 single point with band energies (8 atoms, 75 k-points, bands at 5 k-points): 75 s on 16 vCPUs (AMD EPYC).", "Our DFT code, r²SCAN single point with band energies (8 atoms, 5×5×5 k-mesh, bands at 4 k-points): 13 s on 4 vCPUs (AMD EPYC).", "Our DFT code, r²SCAN DFPT Γ-point phonons, permittivity and Born charges with their ground state (8 atoms, 128 k-points, further k-points of its own for the field's response): 43 s on 16 vCPUs (AMD EPYC).", "pydefect, finite-size charge corrections, 29 runs: 2 to 4 s each on 4 vCPUs, summing to 84 s.", "Its runs, timed or not, include those on the perfect crystal, and the semilocal search for the defect's structures."]}}